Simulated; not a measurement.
{"formula": "SrSi2B2O8", "space_group": "Pnma", "property": "surface energy and band edges", "of": {"face": "(1 0 0)", "termination": "O (out of 3 O), with 2 B at 0.57 Å, 2 O (out of 3 O) at 0.85 Å, 2 O at 1.39 Å, Sr at 1.57 Å, 2 O at 1.76 Å, 2 Si at 1.99 Å, O at 2.42 Å, O at 2.55 Å, 2 Si at 2.98 Å, 2 O at 3.21 Å, Sr at 3.40 Å, 2 O at 3.58 Å and 3 O at 4.11 Å beneath it as cut"}, "method": {"name": "r²SCAN on a slab, with HSE06 for the band edges that are marked so", "program": "dft", "known_error": "In our tests on ten faces, ionisation energies were on average 0.4 eV off in HSE06 and 0.8 in r²SCAN, and up to 1.1 and 1.7 too low (MgO), and seven faces' affinities 0.3 and 0.4 eV off on average, and up to 0.9 and 1.2; the surface energy is untested."}, "notes": ["The band edges are the crystal's own, and leave out the face's states in the gap.", "The cut isn't flat, but goes round some atoms.", "The cut breaks 8.5 Sr–O (2.51 to 2.61 Å) and 5.6 B–O (1.50 Å) bonds per nm², for the two new faces together.", "The slab is bare and stoichiometric. A learned potential (PET-OMat) chose its cut and starting positions, from which r²SCAN relaxed it, with its middle held. A reconstruction may have been missed.", "The remaining notes are on the crystal's structure and ground state.", "The gap in r²SCAN is typically 20 to 30% too narrow, by our tests."], "caution": "Some of these results are doubtful; see the notes after them.", "values": {"surface_energy_J_per_m2": 0.69, "ionisation_energy_eV": 7.06, "electron_affinity_eV": 0.79, "ionisation_energy_hse06_eV": 7.92, "electron_affinity_hse06_eV": 0.46, "gap_at_face_eV": 5.89, "empty_surface_states_below_conduction_bottom_eV": 0.38, "tensile_surface_stress_averaged_over_directions_N_per_m": 0.4, "outer_atoms_move_out_from_slab_middle_A": {"O": -0.13}}, "structure": {"cell": {"a": 8.154, "b": 7.93, "c": 8.94}, "sites": [["Sr", "4c", 0.1127, 0.25, 0.0786], ["Si", "8d", 0.0611, 0.059, 0.6914], ["B", "8d", 0.235, 0.0819, 0.4158], ["O", "4c", 0.3048, 0.25, 0.4124], ["O", "4c", 0.4924, 0.25, 0.8268], ["O", "8d", 0.0895, 0.0726, 0.3213], ["O", "8d", 0.1344, 0.0359, 0.8594], ["O", "8d", 0.2007, 0.0176, 0.568]], "relaxed_in": "r²SCAN", "starting_structure": "a measured one from the Crystallography Open Database", "slab": {"atoms": 156, "thickness_A": 24.5, "surface_cell": {"a": 7.93, "b": 8.94, "gamma": 90.0}}}, "ground_state": {"method": "r²SCAN", "program": "dft", "energy_above_hull_meV_per_atom": 0, "magnetic_order": "none"}, "notes_on_the_results": {"notes": ["The lowest of the face's empty states lies only 1.16 eV under the vacuum level, and so may reach well outside the face.", "The gap is wider than any in our tests, so the band edges may be off by more than in those."]}, "run_times": {"this_property": ["The learned potential PET-OMat, first guess at the structure, which DFT may not use (52 atoms): 15 s on 4 vCPUs (AMD EPYC).", "The learned potential PET-OMat, screening and relaxations of candidate slabs, 4 runs: from 4.2 min (at most 128 atoms, 1 face) to 17 min (at most 200 atoms, 6 faces) on 16 vCPUs, summing to 42 min.", "r²SCAN relaxation in a fixed cell, 2 runs (104 atoms, 6 k-points, cell with vacuum): 2.0 min (7 steps) and 2.4 min (9 steps) on 4 vCPUs.", "r²SCAN relaxation in a fixed cell, 6 runs (6 k-points, cell with vacuum): from 25 s (104 atoms, 6 steps) to 89 s (156 atoms, 8 steps) on 16 vCPUs (AMD EPYC), summing to 5.9 min.", "r²SCAN single point, 5 runs: from 14 s (52 atoms, 3×3×3 k-mesh) to 1.9 min (104 atoms, 9 k-points, cell with vacuum) on 4 vCPUs, summing to 5.5 min.", "r²SCAN single point, 10 runs (cell with vacuum): from 13 s (104 atoms, 2 k-points) to 56 s (156 atoms, 6 k-points) on 16 vCPUs (AMD EPYC), summing to 5.2 min.", "r²SCAN single point with band energies, 5 runs: from 8 s (52 atoms, 3×3×3 k-mesh, bands at 1 k-point) to 2.7 min (156 atoms, 9 k-points, bands at 16 k-points, cell with vacuum) on 16 vCPUs (AMD EPYC), summing to 9.5 min.", "HSE06 single point with band energies (52 atoms, 3×3×3 k-mesh, bands at 1 k-point): 47 s on 32 vCPUs (AMD EPYC).", "HSE06 single point, 4 runs (104 atoms, cell with vacuum): from 64 s to 1.8 min (both of those: 4 k-points) on 16 vCPUs (AMD EPYC), summing to 5.5 min.", "Together these used 19 vCPU-hours.", "These runs were for 4 cuts of its faces together."]}}